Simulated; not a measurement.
{"formula": "Sr4MgRe2O12", "space_group": "R-3m", "property": "Seebeck coefficient against doping and temperature", "of": {"carriers": "holes"}, "method": {"name": "Boltzmann equation at a constant relaxation time, on HSE06's bands with spin–orbit coupling, as our own script fitted them to its levels and r²SCAN's", "program": "The DFT code and BoltzTraP2 26.3.1", "known_error": "In our only tests with gaps over 1 eV in r²SCAN, on three oxides and TiCoSb, whose gaps reach 2.2 eV, it fell short of all 14 measured coefficients, typically by a third. Our checks add no k-points between the lines that a note describes, so a value can occasionally be off by several times what they show, above all where many bands cross near an edge, as in a supercell."}, "notes": ["Each mass is that of one parabolic band with as many holes and the same conductivity or Seebeck coefficient.", "The values without an axis are for grains of all orientations side by side.", "While one sign of carrier conducts, the coefficient depends on how the relaxation time changes with energy, and not on its length. The second set of values has scattering in proportion to the density of states, which in doped crystals missed measurements by more, nearly always falling short, and sometimes had the wrong sign.", "Doping only moves the Fermi level in the static crystal's bands, which is crude at 10²¹ per cm³. Phonon drag and polarons are left out, and whether the crystal can be so doped or so heated isn't calculated.", "The remaining notes are on the crystal's structure and ground state.", "The gap in r²SCAN is typically 20 to 30% too narrow, by our tests."], "caution": "Some of these results are doubtful; see the notes after them.", "values": {"net_doping_per_cm3": [1e+18, 1e+19, 1e+20, 1e+21], "seebeck_coefficient_microvolt_per_K": {"300 K": [758, 560, 364, 178], "600 K": [822, 624, 425, 227], "900 K": [849, 650, 452, 252]}, "seebeck_coefficient_with_scattering_by_density_of_states_microvolt_per_K": {"300 K": [632, 434, 246, 125], "600 K": [783, 585, 389, 211], "900 K": [834, 636, 438, 245]}, "seebeck_coefficient_by_axis_microvolt_per_K": {"a": {"300 K": [766, 568, 372, 189], "600 K": [833, 634, 436, 238], "900 K": [857, 659, 460, 260]}, "c": {"300 K": [732, 534, 336, 139], "600 K": [770, 572, 373, 170], "900 K": [794, 596, 397, 196]}}, "conductivity_over_relaxation_time_1e18_per_ohm_m_s": {"300 K": [0.0087, 0.087, 0.86, 8.0], "600 K": [0.0074, 0.074, 0.74, 7.2], "900 K": [0.0066, 0.066, 0.66, 6.5]}, "conductivity_over_relaxation_time_by_axis_1e18_per_ohm_m_s": {"a": {"300 K": [0.0099, 0.099, 0.98, 9.4], "600 K": [0.0092, 0.092, 0.92, 9.1], "900 K": [0.0086, 0.086, 0.86, 8.5]}, "c": {"300 K": [0.0063, 0.063, 0.62, 5.4], "600 K": [0.0039, 0.039, 0.38, 3.4], "900 K": [0.0027, 0.027, 0.27, 2.4]}}, "fermi_level_below_the_valence_band_top_eV": {"300 K": [-0.15, -0.09, -0.03, 0.04], "600 K": [-0.37, -0.25, -0.13, 0.0], "900 K": [-0.6, -0.42, -0.24, -0.05]}, "conductivity_mass_in_electron_masses": {"300 K": [3.2, 3.2, 3.3, 3.5], "600 K": [3.8, 3.8, 3.8, 3.9], "900 K": [4.2, 4.2, 4.3, 4.4]}, "seebeck_mass_in_electron_masses": {"300 K": [7.8, 7.8, 7.8, 7.9], "600 K": [6.4, 6.4, 6.3, 6.0], "900 K": [5.2, 5.2, 5.2, 5.0]}, "highest_power_factor_over_relaxation_time_1e10_W_per_m_K2_s": {"300 K": 25, "600 K": 37, "900 K": 41}, "doping_at_that_power_factor_per_cm3": {"300 K": 1e+21, "600 K": 1e+21, "900 K": 1e+21}, "seebeck_coefficient_at_that_power_factor_microvolt_per_K": {"300 K": 178, "600 K": 227, "900 K": 252}, "gap_of_these_bands_eV": 3.16}, "structure": {"cell": {"a": 5.534, "c": 26.797}, "sites": [["Sr", "6c", 0, 0, 0.1324], ["Sr", "6c", 0, 0, 0.2915], ["Mg", "3a", 0, 0, 0], ["Re", "6c", 0, 0, 0.4206], ["O", "18h", 0.1591, 0.8409, 0.623], ["O", "18h", 0.1622, 0.8378, 0.4563]], "relaxed_in": "r²SCAN", "starting_structure": "a calculated one from the Materials Cloud three-dimensional crystals database, as copied in the data set Massive Atomic Diversity"}, "ground_state": {"method": "r²SCAN", "program": "dft", "energy_above_hull_meV_per_atom": 0, "magnetic_order": "none"}, "notes_on_the_results": {"notes": ["The bands are r²SCAN's, corrected by a fit to HSE06's own levels at 35 k-points. Near the edges the fit misses a point that is left out of it by about 2 meV, on average.", "The bands have a gap of 3.16 eV, against a gap of 2.21 eV in r²SCAN with spin–orbit coupling.", "Within 0.3 eV of their top, the valence bands have maxima at Γ (one valley), at the zone-boundary point k = (0, 0, 1.5) (one valley, 0.03 eV lower), at the zone-boundary point k = (0, 0, 1.5) (one valley, 0.05 eV lower) and at the zone-boundary point k = (0, 0, 1.5) (one valley, 0.07 eV lower). Here k is in the reciprocal axes of the conventional cell. Valleys with a barrier of under 15 meV between them count as one. Where two bands cross, the interpolation can make the crossing look like a valley.", "The sums count the calculated bands' states within 1.2 eV of the band edges, with BoltzTraP2's limit on the Fermi function's argument (fd._FD_XMAX) set to 60. For the second set, our script finds the mean squared velocity at each energy in bins of 0.005 meV, on up to eight randomly shifted k-meshes.", "BoltzTraP2 interpolated the bands from 262 k-points that symmetry leaves distinct, and misses further points near the edges by about 1 meV. The crystal's lattice planes lie up to 8.9 Å apart, so each k-point near a band edge was put on a line of 16 across the zone, at right angles to those planes. As a check, the sums were repeated with lines of half as many, and with a Fourier series that is smoother from one line to the next, each time with other random shifts. That changes the given tables of Seebeck coefficients and conductivities by 2% or less, with a coefficient's size taken as at least 86 μV/K and at most 500.", "The highest power factor is sought among the dopings of 10¹⁷ to 10²¹ per cm³ that give the coefficient the carriers' own sign, and leave the Fermi level within 0.5 eV of the gap. At 300, 600 and 900 K it is still rising at one of those limits."]}, "run_times": {"this_property": ["r²SCAN+SOC single point with band energies, 5 runs (19 atoms, 49 k-points): from 9 s (bands at 5 k-points) to 30 s (bands at 54 k-points) on 16 vCPUs (AMD EPYC), summing to 87 s.", "Gaussian-process model of a hybrid's correction to the bands, 3 runs: 1 to 2 s each on 4 vCPUs (AMD EPYC), summing to 4 s.", "HSE06+SOC single point with band energies, 3 runs (19 atoms, 25 k-points, light settings): from 59 s (bands at 9 k-points) to 89 s (bands at 12 k-points) on 32 vCPUs (AMD EPYC), summing to 3.5 min.", "r²SCAN+SOC single point with band energies, 2 runs (19 atoms, 49 k-points, bands at 77 k-points): 45 to 92 s each on 16 vCPUs (Intel Xeon).", "BoltzTraP2, band interpolation and Boltzmann transport, 3 runs (19 atoms, 19 bands): from 20 s (134 irreducible k-points) to 23 s (262 irreducible k-points) on 4 vCPUs (AMD EPYC), summing to 65 s.", "BoltzTraP2, band interpolation and search for valleys (19 atoms, 19 bands, 114 irreducible k-points): 3 s on 4 vCPUs (AMD EPYC).", "Together these used 3.0 vCPU-hours."]}}